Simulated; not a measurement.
{"formula": "Y2MgIn", "space_group": "P4/mmm", "property": "plasma frequency and Fermi velocity", "method": {"name": "r²SCAN", "program": "The DFT code and BoltzTraP2 26.3.1", "known_error": "In our tests on 28 metals, its plasma frequencies missed the measured ones by 13% in the median and were mostly too high, most of all in the magnets Fe and FeSn, at 1.7 and 2.6 times the measured."}, "notes": ["BoltzTraP2 interpolated the bands from 192 irreducible k-points. The sums over the Fermi surface are at 300 K, without spin–orbit coupling. The plasma frequency is Drude's, unscreened. All electrons are taken to have one mean free path λ, which isn't calculated. Correlations that make electrons heavier are left out."], "values": {"plasma_frequency_eV": 3.15, "rms_fermi_velocity_1e5_m_per_s": 3.81, "resistivity_times_mean_free_path_1e-16_ohm_m2": 20.8, "lowest_plasma_frequency_eV": 2.49, "highest_plasma_frequency_eV": 3.44, "resistivity_times_mean_free_path_along_best_axis_1e-16_ohm_m2": 17.8, "resistivity_times_mean_free_path_along_worst_axis_1e-16_ohm_m2": 31.1}, "structure": {"cell": {"a": 3.808, "c": 7.411}, "sites": [["Y", "2g", 0, 0, 0.2503], ["Mg", "1c", 0.5, 0.5, 0], ["In", "1d", 0.5, 0.5, 0.5]], "relaxed_in": "r²SCAN", "starting_structure": "a calculated one from the Open Quantum Materials Database"}, "ground_state": {"method": "r²SCAN", "program": "dft", "energy_above_hull_meV_per_atom": 23, "magnetic_order": "none"}, "notes_on_the_results": {"notes": ["The plasma frequency is 3.44 eV in the ab plane and 2.49 along c, with a root mean square of 3.15. On their own k-mesh, these sums have 0.70 states per eV and atom at the Fermi level.", "The resistivity times λ is 17.8 × 10⁻¹⁶ Ω m² in the ab plane and 31.1 along c, with a harmonic mean of 20.8.", "The remaining notes are on the crystal's structure and ground state.", "Another structure of this formula, one built by analogy with a form of Dy₂MgIn, in space group Fm-3m, lies 23 meV per atom below the crystal."]}, "run_times": {"this_property": ["r²SCAN single point with band energies, 3 runs (4 atoms, 400 k-points): from 9 s (bands at 75 k-points) to 17 s (bands at 320 k-points) on 4 vCPUs (Intel Xeon), summing to 37 s.", "BoltzTraP2, band interpolation and Boltzmann transport, 2 runs (4 atoms): 5 s (4 bands, 75 irreducible k-points) and 5 s (5 bands, 192 irreducible k-points) on 4 vCPUs (AMD EPYC).", "Together these used 3.1 vCPU-minutes."]}}